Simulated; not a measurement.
{"formula": "CaY2Cu9", "space_group": "R-3m", "property": "Bader charges", "method": {"name": "r²SCAN, with Bader's analysis of the density", "program": "our DFT code", "known_error": "In our tests on over 100 crystals, our DFT code's and VASP's mean charges of an element differed by 0.01 e in the median, and by about 0.3 e at most, in perchlorates, where our DFT code's match a calculation with all the electrons."}, "notes": ["Sites are numbered by element in the order of the structure's list, and are given only where an element's atoms differ by 0.05 e or more.", "A Bader charge is not an oxidation state: in a salt it's usually smaller, and in an alloy it also counts how the atoms share the space.", "Our own script averages the atoms' charges, and gives any maximum of the density on a bond between two like atoms of a non-metal or metalloid to those atoms.", "Electrons between the atoms, as in an electride, count as an atom's unless the density has a maximum there."], "structure": {"cell": {"a": 5.123, "c": 24.81}, "sites": [["Ca", "3a", 0, 0, 0], ["Y", "6c", 0, 0, 0.141], ["Cu", "3b", 0, 0, 0.5], ["Cu", "6c", 0, 0, 0.3324], ["Cu", "18h", 0.1663, 0.8337, 0.4151]], "relaxed_in": "r²SCAN", "starting_structure": "a calculated one from the Alexandria database"}, "values": {"mean_charges_e": {"Ca": 1.38, "Y": 1.51, "Cu": -0.49}, "charges_of_unlike_sites_e": {"Cu1": -0.75, "Cu2": -0.29, "Cu3": -0.51}, "mean_basin_volumes_Å3": {"Ca": 13.1, "Y": 15.7, "Cu": 15.9}}, "ground_state": {"method": "r²SCAN", "program": "our DFT code", "energy_above_hull_meV_per_atom": 40, "magnetic_order": "none"}, "run_times": {"this_property": ["Our DFT code, r²SCAN single point with Bader charges (12 atoms, 500 k-points): 30 s on 4 vCPUs (AMD EPYC)."]}}